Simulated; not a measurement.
{"formula": "RbAuH4", "space_group": "C2/c", "property": "Bader charges", "method": {"name": "r²SCAN, with Bader's analysis of the density", "program": "our DFT code", "known_error": "In our tests on over 100 crystals, our DFT code's and VASP's mean charges of an element differed by 0.01 e in the median, and by about 0.3 e at most, in perchlorates, where our DFT code's match a calculation with all the electrons."}, "notes": ["A Bader charge is not an oxidation state: in a salt it's usually smaller, and in an alloy it also counts how the atoms share the space.", "Our own script averages the atoms' charges, and gives any maximum of the density on a bond between two like atoms of a non-metal or metalloid to those atoms.", "The values leave out spin–orbit coupling.", "The remaining notes are on the crystal's structure and ground state.", "The gap in r²SCAN is typically 20 to 30% too narrow, by our tests."], "values": {"mean_charges_e": {"Rb": 0.85, "Au": 0.08, "H": -0.23}, "mean_basin_volumes_Å3": {"Rb": 28.6, "Au": 30.7, "H": 10.9}}, "structure": {"cell": {"a": 10.092, "b": 5.33, "c": 8.109, "beta": 108.58}, "sites": [["Rb", "4e", 0, 0.2167, 0.25], ["Au", "4c", 0.25, 0.25, 0], ["H", "8f", 0.0819, 0.2962, 0.929], ["H", "8f", 0.2247, -0.0006, 0.1016]], "relaxed_in": "r²SCAN", "starting_structure": "a calculated one, made by putting other elements into a structure from the Materials Project or the Crystallography Open Database and relaxing it with the learned potential PET-OMat"}, "ground_state": {"method": "r²SCAN", "program": "our DFT code", "energy_above_hull_meV_per_atom": 35, "magnetic_order": "none"}, "run_times": {"this_property": ["Our DFT code, r²SCAN single point with Bader charges (12 atoms, 192 k-points): 31 s on 4 vCPUs (Intel Xeon)."]}}